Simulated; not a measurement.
{"film": "amorphous Ga–Zn oxide (Ga:Zn = 1:5)", "defect": "one F in place of an O", "series": "F atoms in place of O in amorphous Ga–Zn oxide (Ga:Zn = 1:5), from site to site", "method": "Plane-wave PAW DFT in our DFT code, at the one k-point (¼, ¼, ¼) and at the film's own fixed lattice. r²SCAN found the structures, with the middle of a smooth cutoff at 330 eV in the searches and then at 540 eV. HSE06, DD-PBE0 and HISS are single points at those structures, at 510 eV. DD-PBE0 has 1/ε∞ = 0.288 of exact exchange, by the film's calculated ε∞, and HISS is a double range-separated hybrid. An even number of electrons was relaxed without spin, and then tested for a lower magnetic state in r²SCAN, but not in the hybrids. \"HSE06, relaxed\" is no single point, but has each structure converged again in HSE06. At each charge DFT relaxed starting structures about the site. Where a first round of those gave a form of the wanted sort, with an even number of electrons, a learned potential proposed more. The lowest form of that sort was taken, which needn't be the lowest in the cell. Where hops were searched, it then settled, step by step, into any lower minimum that it reaches with its charge kept, either over less than 0.2 eV or, if that minimum is no hop away, by a way no higher than its lowest hop. The film wasn't annealed about it. At +1 it's the ion F⁻ at the chosen O's site, or within 2.5 Å of it. At −1, r²SCAN searched for a form that traps two further electrons on metals, of which one lies within 4.2 Å of that site or of the ion. Where there is none, or the level (+1/−1) lies over the conduction edge, it's a shallow donor as far as this search shows, and any such trap is at most metastable. Its starts had the ion at or beside its site, so that form and level are for an ion that has had no time to diffuse away. Parting into a neutral vacancy and a distant ion is often lower, and is estimated apart, where both were calculated. That adds the vacancy's formation energy to that of the added ion that is its cell's lowest in r²SCAN, with no interaction or barrier. Charge 0 wasn't searched, since all three traps of one electron that we tested gave it to the band in a larger cell. A formation energy has the Fermi level at the same method's conduction edge, counts F from ½F₂ and O from ½O₂ at rest, and has Kumagai and Oba's correction for a charge's images. A level (q/q′) is the Fermi level at which those charges' lowest forms tie. Unless they say otherwise, levels are counted from the same method's conduction edge in the perfect cell, with its atoms at rest, so a positive one is in the band. The valence edge is that cell's highest filled level, and a level under it means that the holes would rather be in the band. Two charges' forms may lie at different places, and what is calculated from both then includes the energy of that move. The edges are from a 2×2×2 mesh through Γ. Electrons that spread over more than a quarter of the atoms are the band's, and give no value. Atoms' charges and spins, lengths and harmonic wavenumbers are r²SCAN's, the last with all but the defect's own atoms held. A free energy adds the ideal gases, those atoms' modes and an O₂'s spin states, less the chosen O's three modes for each O of the film that those atoms include or replace, and no other change in the film's vibrations or edges. To see whether the glass itself had relaxed, each of r²SCAN's forms was undone and relaxed, which can miss a gain. A form one hop away wasn't, and may include one. It's the end of a hop that was recorded, and others may end lower. In, Ga and Zn count as bonded to O, F or N within 2.65, 2.35 and 2.5 Å, and to Cl within 0.35 more. Two anions are bonded within 2.1 Å, or 2.3 with Cl. A metal's count of O leaves out an added O₂. Its bond to O is broken or made if it passes that length by 0.15 Å on both sides. Coordinates are in Å from the middle of the defect's anions, or from the O that has most of a lone hole, as are a form's distances to the chosen site and to other forms. The film's change leaves out any atom that is added or taken out, with its bonds.", "film's_making": "The film is modelled by 7 cubic, periodic and stoichiometric cells of 150 atoms, with no surface and no hydrogen of their own. A learned potential cooled each from a melt, at 30 K/ps from 1,900 to 700 K, at no pressure. Most compositions were cooled more slowly, but those like this one then tend to crystallise. 1 more of this film's cells was dropped for beginning to crystallise. r²SCAN relaxed the cells to zero pressure, though a cube keeps a shear stress of about 1 GPa, and aged them: it put a vacancy (neutral, and +2) or a proton at each O, or a hydride beside each metal atom, relaxed, undid that and relaxed again, and kept any form that was over 0.04 eV lower with no O–O or metal–metal bond. A wider search can still find lower ones. A sputtered or ALD film isn't made so, and its structure may differ.", "known_errors": "At 30 sites of ten such defects in three compositions, r²SCAN's search was repeated with up to twice the starts and other random shakes. Of their 55 forms, 51 kept their energy within 0.05 eV. The other four differed by 0.3 to 0.5 eV (20 to 35% of r²SCAN's mean gap), two each way, so a search can miss a lower form. The two that fell were among the five traps beside F or Cl, so the level (+1/−1) may well be too high, there by 0.15 eV. In cells four times as large, relaxed again in r²SCAN at the lower cutoff and with no new search, 55 formation energies moved by 0.13 eV, and 39 levels by 0.12 (root mean squares; both about 9% of that gap). Those of charged added O, of two holes and of two trapped electrons moved by up to 0.5. At the same structures, 16 r²SCAN levels differed in VASP by 0.04 eV, and 47 formation energies by 0.08 (root mean squares; 3 and 6% of that gap). From each method's conduction edge, 27 two-electron levels of added O, and of N, F or Cl in an O's place, lay on average 0.60 eV higher in r²SCAN than in the RPA with G₀W₀'s edge, and 0.42 higher in HSE06 (20 and 14% of G₀W₀'s gap). DD-PBE0's and HISS's differed from the RPA's by 2 and 4% of it (root mean squares).", "lab_check": "No energy or level of this defect in an amorphous film was compared with a measurement, so those and their trends with composition are unchecked. In crystals, the enthalpies of making ZnF₂ and GaF₃ from their metals' oxides and F₂, with O₂ given off, were compared with measured ones, at 298 K and with r²SCAN's harmonic modes. HSE06's were 2.5% off (0.05 eV for each F; a root mean square), within our bar of 0.2 eV, r²SCAN's and DD-PBE0's 3%, and HISS's 6%. In crystalline In₂O₃ and ZnO, r²SCAN's search found no form that traps further electrons. That agrees with measured films of In₂O₃ and (Mg,Zn)O, in which F is a shallow donor, though most of their F gives no carrier. HSE06's gap of amorphous InGaZnO₄ is 21% under measured ones, and DD-PBE0's and HISS's are 8 to 9% over.", "cell": {"atoms": "Ga12 Zn60 O78", "side_Å": 12.46, "film's_density_g/cm³": 5.27}, "site": "cell 4, site 141 (GaZn2), an O that was chosen at random, apart from its cell's others", "that_O_in_the_perfect_film": {"its_metals_(and_how_many_O_each_has)": "Ga at 1.81 Å (4 O), Zn at 1.86 Å (4 O), Zn at 1.92 Å (4 O)", "Bader_charge_e": -1.28, "electron's_potential_energy_over_the_mean_at_O_eV": 0.3, "atoms_within_3.5_Å_of_it_xyz": "O 0.00 0.00 0.00; Ga -1.22 1.08 -0.80; Zn 1.18 0.29 1.41; Zn -0.93 -1.62 0.46; O 2.34 1.50 0.18; O -1.00 -2.25 -1.42; O 0.31 -1.46 2.43; O -1.84 2.16 0.57; O -2.67 -1.00 0.88; O -0.31 2.31 -1.98; O -2.29 0.32 -2.04; Zn 1.24 2.91 -0.56; Zn 0.42 -1.81 -2.73"}, "cell's_gap_eV": {"r²SCAN": 1.33, "HSE06": 2.53, "DD-PBE0": 3.6, "HISS": 3.41, "HSE06, relaxed": 2.57}, "calculated_static_permittivity_in_the_correction": 11.1, "charges": [{"charge": "+1", "starting_structures": "26, of which 1 went to another place or bonding", "it_is": "a fluoride ion", "its_anions": [{"atom": "F", "its_metals_(and_how_many_O_each_has)": "Ga at 1.93 Å (3 O), Zn at 2.11 Å (3 O), Zn at 2.12 Å (3 O)", "Bader_charge_e": -0.79}], "from_the_chosen_site_Å": 0.24, "film's_change": {"furthest_move": "Zn by 1.20 Å", "move_over_0.5_Å": "3 Zn", "bonds_broken": "1 Zn–O", "bonds_made": "2 Zn–O"}, "atoms_within_3.5_Å_xyz": "F 0.00 0.00 0.00; Ga -1.17 1.33 -0.77; Zn -1.54 -1.40 -0.32; Zn 1.48 0.11 1.52; O 2.39 1.27 0.23; O -1.52 2.13 0.81; O -2.22 0.19 -1.70; O -2.49 -0.98 1.14; O -0.83 -2.27 -1.75; O -0.12 2.30 -1.95; O 0.72 -1.24 2.67; Zn 1.47 2.86 -0.40; O 1.30 -0.04 -3.24", "its_own_atoms'_wavenumbers_cm⁻¹": [399, 308, 187], "formation_energy_eV": {"r²SCAN": -1.05, "HSE06": -0.71, "DD-PBE0": -0.26, "HISS": -0.33, "HSE06, relaxed": -0.66}, "of_which_the_images'_correction_in_r²SCAN_eV": 0.15, "to_add_for_a_free_energy_eV": {"against": "1 bar of F₂ and 0.2 bar of O₂", "100 °C": -0.07}}, {"charge": "−1", "starting_structures": "40, of which 19 shared their charge with a band, or had no bond to hold it and 1 trapped their charge on other atoms", "it_is": "a fluoride ion, with two electrons trapped near it", "its_anions": [{"atom": "F", "its_metals_(and_how_many_O_each_has)": "Zn at 2.02 Å (3 O), Zn at 2.18 Å (3 O), Zn at 2.21 Å (4 O)", "Bader_charge_e": -0.81}], "trapped_electrons": {"of_the_highest_filled_level": "Ga with 3 O has 17% (and gains 0.67 e), Zn with 2 O has 16% (and gains 0.46 e)", "closest_of_those_metals": "Ga–Zn at 2.39 Å, against 2.99 in the perfect film"}, "from_the_chosen_site_Å": 2.97, "film's_change": {"furthest_move": "Zn by 0.55 Å", "move_over_0.5_Å": "2 Zn", "bonds_broken": "1 Zn–O", "bonds_made": "1 Ga–O and 1 Zn–O"}, "atoms_within_3.5_Å_xyz": "F 0.00 0.00 0.00; Zn 1.19 -1.22 -1.09; Zn -1.62 0.85 1.18; Zn -0.67 -1.83 1.05; O -2.41 -0.85 0.85; O 2.60 -0.70 0.36; Zn 2.29 1.03 1.02; O -1.81 0.64 -2.06; O -1.26 2.52 0.37; O 0.50 -2.88 -0.11; O 0.97 1.84 2.09; O 0.40 -1.30 2.69; Ga -1.23 2.36 -1.47; Zn -2.97 -0.72 -1.02; O 2.26 -0.21 -2.43; Ga -0.93 -0.47 -3.30", "its_own_atoms'_wavenumbers_cm⁻¹": [349, 218, 197], "trapped_electrons'_Kohn–Sham_level_from_the_conduction_edge_eV": {"r²SCAN": -0.54, "HSE06": -1.29, "DD-PBE0": -2.25, "HISS": -1.84, "HSE06, relaxed": -1.31}, "formation_energy_eV": {"r²SCAN": 0.04, "HSE06": -0.12, "DD-PBE0": -0.51, "HISS": -0.14, "HSE06, relaxed": -0.12}, "of_which_the_images'_correction_in_r²SCAN_eV": 0.11, "to_add_for_a_free_energy_eV": {"against": "1 bar of F₂ and 0.2 bar of O₂", "100 °C": -0.09}}], "between_the_charges'_forms_in_r²SCAN_Å": {"+1 and −1": 3.1}, "levels_from_the_conduction_edge_eV": {"(+1/−1)": {"r²SCAN": 0.55, "HSE06": 0.3, "DD-PBE0": -0.12, "HISS": 0.1, "HSE06, relaxed": 0.27}}, "stablest_of_these_charges_at_the_conduction_edge,_before_any_hop": {"r²SCAN": "+1", "HSE06": "+1", "DD-PBE0": "−1", "HISS": "+1", "HSE06, relaxed": "+1"}, "those_methods_agree_on_it": false, "formation_energy_of_this_site's_bare_vacancy,_before_any_settling_elsewhere,_by_charge_eV": {"+2": {"r²SCAN": 3.08, "HSE06": 3.41, "DD-PBE0": 4.38, "HISS": 4.46, "HSE06, relaxed": 3.47}, "0": {"r²SCAN": 3.51, "HSE06": 3.35, "DD-PBE0": 3.45, "HISS": 3.82, "HSE06, relaxed": 3.37}}, "energy_of_filling_it_from_½F₂,_with_electrons_at_the_conduction_edge_eV": {"from charge 0 to +1": {"r²SCAN": -4.56, "HSE06": -4.06, "DD-PBE0": -3.71, "HISS": -4.15, "HSE06, relaxed": -4.04}, "from charge +2 to +1": {"r²SCAN": -4.13, "HSE06": -4.12, "DD-PBE0": -4.64, "HISS": -4.79, "HSE06, relaxed": -4.14}}, "if_it_parts_into_that_vacancy_and_a_distant_ion": {"added_ions_compared_in_this_cell": 2, "formation_energy_of_the_lowest_at_−1_eV": {"r²SCAN": -3.8, "HSE06": -3.87, "DD-PBE0": -4.35, "HISS": -4.4, "HSE06, relaxed": -3.87}, "its_sum_with_the_neutral_vacancy's_eV": {"r²SCAN": -0.29, "HSE06": -0.52, "DD-PBE0": -0.91, "HISS": -0.59, "HSE06, relaxed": -0.5}, "that_sum_over_the_searched_form_at_−1_eV": {"r²SCAN": -0.33, "HSE06": -0.4, "DD-PBE0": -0.39, "HISS": -0.45, "HSE06, relaxed": -0.37}, "level_(+1/−1)_with_that_sum,_from_the_conduction_edge_eV": {"r²SCAN": 0.38, "HSE06": 0.1, "DD-PBE0": -0.32, "HISS": -0.13, "HSE06, relaxed": 0.08}}, "notes": ["At charge −1, in r²SCAN, the highest filled level lies within 0.55 eV of the conduction edge, so in a larger cell the band may take its electrons.", "At charge −1 the ion lies 3.0 Å from its site, so that form may be better seen as an added ion near a neutral vacancy.", "In r²SCAN, HSE06, HISS and relaxed HSE06 it's a shallow donor here, unless the ion can leave its site behind, and this form at −1 is at most metastable."], "note_on_the_runs": "A run of rough relaxations has up to four, with the time of all and the steps of the longest.", "run_times": ["rough r²SCAN relaxations of a search, in our DFT code, 28 runs (150 atoms): 98 to 2,488 s each on 4 vCPUs (AMD EPYC, Intel Xeon).", "relaxations with a learned potential, and not DFT (150 atoms): 6 s on one shared H100.", "r²SCAN relaxation and single point, in our DFT code, 4 runs (150 atoms): 215 to 282 s each on 8 vCPUs (Intel Xeon).", "single points in HSE06, DD-PBE0, HISS, with the search for lower states, in our DFT code, 2 runs (150 atoms): 39 s each on one H100.", "HSE06 relaxation and single point, in our DFT code, 2 runs (150 atoms): 25 to 31 s each on one H100.", "r²SCAN force constants by finite differences, in our DFT code, 3 runs (150 atoms): 371 to 612 s each on 8 vCPUs (Intel Xeon).", "the molecule F₂ in each method, with its modes, in our DFT code (2 atoms): 238 s on 8 vCPUs (AMD EPYC 9755).", "the molecule O₂ in each method, in our DFT code (2 atoms): 270 s on 8 vCPUs (AMD EPYC).", "rough r²SCAN relaxations of a search, in our DFT code (150 atoms): 7 s on one H200.", "r²SCAN relaxation and single point, in our DFT code (150 atoms): 11 s on one H200.", "single points in HSE06, DD-PBE0, HISS, with the search for lower states, in our DFT code (150 atoms): 37 s on one H200.", "HSE06 relaxation and single point, in our DFT code (150 atoms): 18 s on one H200.", "single points in r²SCAN, HSE06, DD-PBE0, HISS, with the search for lower states, in our DFT code (150 atoms): 104 s on one H200.", "single points in HSE06, with the search for lower states, in our DFT code (150 atoms): 29 s on one H200."]}